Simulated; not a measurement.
{"formula": "KEuMo2O8", "space_group": "P-1", "property": "electric field gradients and quadrupole couplings", "method": {"name": "r²SCAN", "program": "dft", "known_error": "In our tests on 74 crystals, none a known magnet or with a U, 83 quadrupole couplings lay typically 10% from the measured ones, but small ones can be far off, and in four salts with nearly degenerate d orbitals Fe's Mössbauer splittings were mostly 1.6 to 3 times too large."}, "notes": ["The gradients are for atoms at rest. Vzz is the tensor's principal value of largest size. A coupling is the size of eQVzz/h, for the isotope's tabulated quadrupole moment Q (Stone, IAEA, INDC(NDS)-0833, 2021). A site's number counts its element's sites in the structure's order.", "Spin–orbit coupling is left out, which can move the gradients at and beside Eu. In our tests it moved some heavy elements' by next to nothing, and Bi's in Bi₂Se₃ by over half.", "The gradients are those of the magnetic state, whose order, uneven filling of the orbitals or slight distortion can give a site a gradient or an asymmetry that the structure's symmetry forbids. Where it makes a site's atoms differ, the largest is given. An NQR line leaves out the hyperfine field of that order, which would split it.", "The remaining notes are on the crystal's structure and ground state.", "r²SCAN puts Eu's filled 4f levels too high, which narrows the gap of a compound of divalent Eu or closes it, and its volume can be 5% too small. It also binds trivalent Eu too weakly, by about 0.6 eV for each Eu atom beyond its usual error, in our test against measurement.", "Beside the open 4f shell of trivalent Ce, Eu or Yb, the gap in r²SCAN usually opens at the 4f levels, and was 4 to 8 times too narrow in our tests on five oxides.", "r²SCAN can choose the wrong magnetic order, or give one to a crystal that really has none."], "caution": "Some of these results are doubtful; see the notes after them.", "structure": {"cell": {"a": 5.313, "b": 6.917, "c": 10.684, "alpha": 75.92, "beta": 76.66, "gamma": 67.43}, "sites": [["K", "2i", 0.1175, 0.1941, 0.0555], ["Eu", "2i", 0.1217, 0.6858, 0.5629], ["Mo", "2i", 0.3641, 0.5619, 0.2156], ["Mo", "2i", 0.3862, 0.0699, 0.671], ["O", "2i", 0.1163, 0.5626, 0.3702], ["O", "2i", 0.1697, 0.0885, 0.8177], ["O", "2i", 0.2076, 0.014, 0.5657], ["O", "2i", 0.2501, 0.5025, 0.096], ["O", "2i", 0.303, 0.1432, 0.3039], ["O", "2i", 0.3052, 0.6295, 0.7528], ["O", "2i", 0.4108, 0.8039, 0.1542], ["O", "2i", 0.4584, 0.3125, 0.5887]], "relaxed_in": "r²SCAN", "starting_structure": "a calculated one from the Materials Project"}, "values": {"sites": {"K": {"Vzz_1e21_V_per_m2": 1.25, "asymmetry": 0.36, "Vzz_axis": "at 55° to its shortest bond (to O)", "isotope": "39K", "quadrupole_coupling_size_MHz": 1.82, "highest_NQR_line_MHz": 0.93}, "Eu": {"Vzz_1e21_V_per_m2": null}, "Mo1": {"Vzz_1e21_V_per_m2": 3.92, "asymmetry": 0.48, "isotope": "95Mo", "quadrupole_coupling_size_MHz": 2.08, "highest_NQR_line_MHz": 0.6}, "Mo2": {"Vzz_1e21_V_per_m2": -5.17, "asymmetry": 0.94, "isotope": "95Mo", "quadrupole_coupling_size_MHz": 2.75, "highest_NQR_line_MHz": 0.734}, "O1": {"Vzz_1e21_V_per_m2": 3.41, "asymmetry": 0.4, "isotope": "17O", "quadrupole_coupling_size_MHz": 2.11, "highest_NQR_line_MHz": 0.615}, "O2": {"Vzz_1e21_V_per_m2": 1.44, "asymmetry": 0.89, "isotope": "17O", "quadrupole_coupling_size_MHz": 0.894, "highest_NQR_line_MHz": 0.241}, "O3": {"Vzz_1e21_V_per_m2": 3.3, "asymmetry": 0.99, "isotope": "17O", "quadrupole_coupling_size_MHz": 2.04, "highest_NQR_line_MHz": 0.541}, "O4": {"Vzz_1e21_V_per_m2": -2.3, "asymmetry": 0.4, "isotope": "17O", "quadrupole_coupling_size_MHz": 1.42, "highest_NQR_line_MHz": 0.415}, "O5": {"Vzz_1e21_V_per_m2": -3.39, "asymmetry": 0.78, "isotope": "17O", "quadrupole_coupling_size_MHz": 2.1, "highest_NQR_line_MHz": 0.575}, "O6": {"Vzz_1e21_V_per_m2": 3.25, "asymmetry": 0.83, "isotope": "17O", "quadrupole_coupling_size_MHz": 2.01, "highest_NQR_line_MHz": 0.547}, "O7": {"Vzz_1e21_V_per_m2": -2.48, "asymmetry": 0.37, "isotope": "17O", "quadrupole_coupling_size_MHz": 1.54, "highest_NQR_line_MHz": 0.449}, "O8": {"Vzz_1e21_V_per_m2": 3.6, "asymmetry": 0.17, "isotope": "17O", "quadrupole_coupling_size_MHz": 2.23, "highest_NQR_line_MHz": 0.664}}}, "ground_state": {"method": "r²SCAN", "program": "dft", "energy_above_hull_meV_per_atom": 0, "magnetic_order": "ferromagnetic", "kind_of_order_is_decided_in_this_method": false}, "notes_on_the_results": {"notes": ["In 10²¹ V/m², Vzz comes out as −4.56 (asymmetry 0.71) at Eu. That isn't given as a value, since the f shell isn't half full, and this calculation can't be relied on for which of its orbitals are filled.", "Where the asymmetry is near 1, Vzz's sign and axis say little.", "The remaining notes are on the crystal's structure and ground state.", "Its Eu has a moment of about 6 μB, which marks it as trivalent, or nearly so. The real trivalent ion has no moment in its ground state, since its orbital moment, which is left out here, cancels its spin. r²SCAN also puts its one empty majority-spin 4f level at or just above the Fermi level, which closes any real gap or makes it far too narrow.", "The magnetic order is undecided, since the lowest states are too close to rank with confidence."]}, "run_times": {"this_property": ["r²SCAN single point with electric field gradients (24 atoms, 140 k-points, spin-polarised): 2.2 min on 16 vCPUs (AMD EPYC)."]}}